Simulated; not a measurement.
{"formula": "TiW7", "space_group": "Im-3m", "property": "dilute substitutional solute", "of": {"solute": "Ga"}, "method": {"name": "r²SCAN supercell, relaxed in a fixed cell and corrected for its strain", "program": "dft", "known_error": "In pure non-magnetic metals, plain r²SCAN missed 22 measured heats of solution by 0.13 eV on average and up to 0.5, 32 changes of volume by 0.6 Å³ and up to 3.8, with transition metals' the worst, and 18 bindings with a vacancy by 0.07 eV and up to 0.2, and all three heats at saturation were 0.3 to 0.7 eV too high; no compound was checked."}, "notes": ["One atom of Ga took the place of one of W or Ti in a supercell of 64 atoms that repeats every 11.0 Å, and the atoms were relaxed in the fixed cell. Each of three unlike sites was calculated.", "No site between the atoms was calculated. Each relaxation kept its starting symmetry, so a lower form with less would have been missed. Zero-point motion and the entropy of vibrations are left out.", "An element's sites are numbered in the order in which the structure lists them.", "The values leave out spin–orbit coupling."], "structure": {"cell": {"a": 6.325}, "sites": [["Ti", "2a", 0, 0, 0], ["W", "6b", 0, 0.5, 0.5], ["W", "8c", 0.25, 0.25, 0.25]], "relaxed_in": "r²SCAN", "starting_structure": "an ordered model of a disordered alloy, made by putting other elements into a structure from the Materials Project or the Crystallography Open Database and relaxing it with the learned potential PET-OMat"}, "values": {"replaces": "W", "site": ["W", "8c", 0.25, 0.25, 0.25], "heat_of_solution_from_its_element_eV": 0.7, "chemical_potential_of_the_replaced_atom_for_that_heat_from_its_element_eV": -0.02, "heat_of_solution_at_saturation_eV": 1.48, "change_of_volume_Å3_per_solute_atom": -0.5, "strongest_binding_with_a_neighbouring_vacancy_that_is_not_rare_at_that_chemical_potential_eV": 0.3, "that_vacancy_is_of": "W"}, "ground_state": {"method": "r²SCAN", "program": "dft", "energy_above_hull_meV_per_atom": 7, "magnetic_order": "none"}, "notes_on_the_results": {"notes": ["Its heat of solution on W2 is 0.70 eV, counted from α-Ga (space group Cmce). That is for the growth of the host that favours the solute most, with a chemical potential, counted from the element at 0 K, of −0.02 eV for W, in equilibrium with solid TiW₅ (structure by analogy). It would be 1.22 eV on W1 and 1.55 eV on Ti, in the growth that favours each. At saturation the heat on W2 is 1.48 eV, with chemical potentials, counted from the elements at 0 K, of −0.78 eV for Ga and −0.02 eV for W, in equilibrium with solid TiW₈ from OQMD and solid Ti₅Ga₃ from the Materials Project. That heat depends on how stable solid TiW₈ really is, for which only a predicted structure was used. The higher that is, the less dissolves.", "Relaxing moves the nearest atoms: 2 Ti by 0.02 Å outwards on average; 12 W by 0.01 Å inwards on average. By the cell's stress and the host's bulk modulus, each atom of Ga would shrink the crystal by 0.5 Å³, or 3% of a mean atom's volume. No moment was put on the solute.", "Its binding energy with a vacancy of W2 at 3.16 Å is 0.30 eV, so they attract. There the Ga, which is on W2, moves 0.02 Å away from the empty site. With other neighbours it is 0.83 eV for W1 at 2.74 Å and 0.74 eV for Ti at 2.74 Å. Each is counted from the solute and the vacancy in cells of their own, with every cell corrected for its strain. A lone vacancy takes 3.94 eV on W2, 4.41 eV on Ti and 4.62 eV on W1, in the growth for which the heat of solution is given. A kind that takes over 0.3 eV more than the cheapest is rare, and its binding doesn't count.", "The remaining notes are on the crystal's structure and ground state.", "The crystal lies 7 meV per atom above another structure of this formula, one from OQMD in space group P4/mmm."]}, "run_times": {"this_property": ["Choice of a supercell: 2 s on 16 vCPUs (AMD EPYC).", "r²SCAN single point, 3 runs (8 atoms, 12×12×12 k-mesh): 10 to 13 s each on 4 vCPUs (AMD EPYC), summing to 36 s.", "r²SCAN single point, 18 runs: from 30 s (63 atoms, 3×3×3 k-mesh, spin-polarised) to 9.3 min (63 atoms, 6×6×6 k-mesh) on 16 vCPUs (AMD EPYC), summing to 39 min.", "r²SCAN relaxation in a fixed cell, 18 runs (3×3×3 k-mesh): from 21 s (64 atoms, 4 steps) to 2.3 min (63 atoms, 6 steps) on 16 vCPUs, summing to 18 min.", "Together these used 15 vCPU-hours.", "Its runs, timed or not, include those on the perfect crystal, but not any shared ones behind its elements' energies and its competing phases."]}}